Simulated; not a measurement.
{"formula": "TiZn2", "space_group": "P6_3/mmc", "property": "orbital make-up of the electronic states", "method": {"name": "r²SCAN, with Löwdin's projections of the states", "program": "our DFT code", "known_error": "In our tests on 61 crystals, our DFT code and VASP agreed within 0.05 eV on a centre and 1 point on a share nine times in ten, but another choice of orbitals often changes a share by 10 to 60% of itself, and typically moves a centre by 0.1 eV, or by 0.3 for an early metal's d and 0.7 for a metal's p."}, "notes": ["Our DFT code projects the states on free atoms' orbitals, made orthogonal by Löwdin's method, and our own script averages over energy, so counts and shares are approximate.", "A shell's centre is the mean energy of the middle 80% of its filled states, over all its element's atoms, and its marks are the means around their 10% and 90% points. Its count includes its share of the bonds, so a formally empty shell has one too.", "In our tests against measurement (in arXiv:1505.05245 and arXiv:2007.11150), r²SCAN put the d states of Zn and Cd 1.6 to 3.2 eV too high.", "Energies are from the Fermi level, and states are counted down to −17 eV. A shell may have gaps between its marks, so its centre is a mean and needn't be a level. Weight in a distant band can pull a mark far out, and the centre too.", "Densities of states are of both spins, and are converged to about 5%, except beside narrow peaks and in dips. Those at the Fermi level are averaged over about 0.1 eV, so beside a steep edge they take in its tail.", "The rest of the states lies in shells that aren't named, such as most elements' outer s, or in no orbital, as between the atoms. Most metals' empty p shells aren't projected on, so their neighbours' counts and shares take in part of that weight.", "The remaining notes are on the crystal's structure and ground state.", "r²SCAN can give a metal moments that are too large, or that the real one lacks, and can choose the wrong order."], "values": {"filled_shells": {"Ti 3d": {"electrons_per_atom": 3.1, "centre_eV": -1.33, "lower_mark_eV": -4.3, "upper_mark_eV": -0.3}, "Zn 3d": {"electrons_per_atom": 9.9, "centre_eV": -7.56, "lower_mark_eV": -8.2, "upper_mark_eV": -6.9}}, "states_at_the_fermi_level_per_eV_per_atom": 0.47, "mean_states_per_eV_per_atom_in_ranges_from_the_fermi_level": {"−1.5 to 0 eV": 0.7, "−0.3 to 0 eV": 0.45, "0 to 0.3 eV": 0.4, "0 to 1.5 eV": 0.62}, "shares_at_the_fermi_level_percent": {"Ti 3d": 69, "Zn 3d": 2, "the rest": 29}, "states_at_the_fermi_level_per_eV_per_atom_of_its_element": {"Ti 3d": 0.98, "Zn 3d": 0.014}}, "structure": {"cell": {"a": 5.021, "c": 8.109}, "sites": [["Ti", "4f", "1/3", "2/3", 0.0653], ["Zn", "2a", 0, 0, 0], ["Zn", "6h", 0.8287, 0.6574, 0.25]], "relaxed_in": "r²SCAN", "starting_structure": "a measured one from the Crystallography Open Database"}, "ground_state": {"method": "r²SCAN", "program": "our DFT code", "energy_above_hull_meV_per_atom": 0, "magnetic_order": "ferromagnetic"}, "notes_on_the_results": {"notes": ["Within 1.5 eV of the Fermi level the density of states, per eV and atom and averaged over about 0.1 eV, is highest (1.13) at −1.00 eV. It stays above half of that from −1.58 to −0.53 eV. Within 1.5 eV of the Fermi level it is lowest (0.36) at +0.30 eV."]}, "run_times": {"this_property": ["Our DFT code, r²SCAN single point with density of states (12 atoms, 320 k-points, 1,800-point k-mesh for the density of states, spin-polarised): 29 s on 16 vCPUs (AMD EPYC)."]}}